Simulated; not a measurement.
{"formula": "K2HAsO4·6H2O", "space_group": "Cc", "property": "Raman spectrum", "method": {"name": "harmonic modes at Γ, from force constants, Born charges and Raman tensors by perturbation theory in r²SCAN, with Placzek's formula for a powder's areas at 532 nm and 300 K, off resonance", "program": "The DFT code, with our own scripts for the modes, their symmetries and their areas", "known_error": "In our tests on 40 insulators, half of 110 measured Raman lines were met within 1.4%, and nine in ten within 7%; the line of largest area was the one that is measured strongest in 8 of 10 crystals (whose spectra we took from memory), and no efficiency was set against a measured one."}, "notes": ["Strongest means of largest area. Widths aren't calculated, and a narrow line may stand taller.", "Only a few kinds of bond are examined in naming a mode's motion, so it may also stretch others.", "Stability away from Γ wasn't calculated.", "The remaining notes are on the crystal's structure and ground state.", "The gap in r²SCAN is typically 20 to 30% too narrow, by our tests."], "caution": "Some of these results are doubtful; see the notes after them.", "structure": {"cell": {"a": 9.191, "b": 9.359, "c": 12.602, "beta": 94.16}, "sites": [["K", "4a", 0, 0.1312, 0], ["K", "4a", 0.1235, 0.2521, 0.7133], ["H", "4a", 0.0234, 0.0426, 0.2749], ["H", "4a", 0.0865, 0.2119, 0.4627], ["H", "4a", 0.158, 0.4565, 0.4626], ["H", "4a", 0.2085, 0.4835, 0.0776], ["H", "4a", 0.2255, 0.1249, 0.4848], ["H", "4a", 0.2642, 0.3293, 0.9481], ["H", "4a", 0.2855, 0.1393, 0.1616], ["H", "4a", 0.3038, 0.1367, 0.3339], ["H", "4a", 0.3362, 0.143, 0.0469], ["H", "4a", 0.3594, 0.2079, 0.8979], ["H", "4a", 0.3678, 0.4692, 0.2637], ["H", "4a", 0.3983, 0.0633, 0.64], ["H", "4a", 0.4267, 0.0346, 0.3831], ["As", "4a", 0.0802, 0.339, 0.2497], ["O", "4a", 0.026, 0.3651, 0.3735], ["O", "4a", 0.1303, 0.141, 0.5121], ["O", "4a", 0.1486, 0.1741, 0.237], ["O", "4a", 0.1866, 0.4701, 0.2107], ["O", "4a", 0.2373, 0.4944, 0.004], ["O", "4a", 0.2632, 0.2288, 0.9241], ["O", "4a", 0.3665, 0.1093, 0.1187], ["O", "4a", 0.3804, 0.1277, 0.3917], ["O", "4a", 0.4214, 0.1637, 0.6629], ["O", "4a", 0.4681, 0.4586, 0.295]], "relaxed_in": "r²SCAN", "starting_structure": "a calculated one from the Materials Project"}, "values": {"lines_allowed_by_symmetry": 153, "strongest_line_cm-1": 3014, "strongest_line_percent_of_area": 7, "strongest_line_efficiency_1e-9_per_cm_per_sr": 21, "total_efficiency_1e-9_per_cm_per_sr": 300, "lines": [{"frequency_cm-1": 42, "symmetry": "A″", "area_percent_of_strongest": null, "kinetic_energy_and_motion": "O 43%, K 29%, As 26%"}, {"frequency_cm-1": 44, "symmetry": "A″", "area_percent_of_strongest": null, "kinetic_energy_and_motion": "O 59%, K 32%; shifts H₂O groups"}, {"frequency_cm-1": 45, "symmetry": "A′", "area_percent_of_strongest": null, "kinetic_energy_and_motion": "O 50%, K 24%, As 22%"}, {"frequency_cm-1": 46, "symmetry": "A′", "area_percent_of_strongest": null, "kinetic_energy_and_motion": "O 55%, K 31%"}, {"frequency_cm-1": 67, "symmetry": "A″", "area_percent_of_strongest": "<1", "kinetic_energy_and_motion": "O 47%, K 37%"}, {"frequency_cm-1": 70, "symmetry": "A′", "area_percent_of_strongest": 3, "kinetic_energy_and_motion": "O 49%, K 45%"}, {"frequency_cm-1": 73, "symmetry": "A″", "area_percent_of_strongest": 3, "kinetic_energy_and_motion": "O 56%, K 35%"}, {"frequency_cm-1": 75, "symmetry": "A′", "area_percent_of_strongest": "<1", "kinetic_energy_and_motion": "O 49%, K 33%"}, {"frequency_cm-1": 78, "symmetry": "A″", "area_percent_of_strongest": "<1", "kinetic_energy_and_motion": "O 59%, K 33%"}, {"frequency_cm-1": 84, "symmetry": "A′", "area_percent_of_strongest": 3, "kinetic_energy_and_motion": "O 46%, K 40%"}, {"frequency_cm-1": 86, "symmetry": "A″", "area_percent_of_strongest": "<1", "kinetic_energy_and_motion": "O 42%, K 38%, As 18%"}, {"frequency_cm-1": 88, "symmetry": "A′", "area_percent_of_strongest": 1, "kinetic_energy_and_motion": "O 56%, K 34%"}, {"frequency_cm-1": 91, "symmetry": "A′", "area_percent_of_strongest": "<1", "kinetic_energy_and_motion": "O 84%"}, {"frequency_cm-1": 95, "symmetry": "A″", "area_percent_of_strongest": "<1", "kinetic_energy_and_motion": "O 42%, K 35%, As 21%"}, {"frequency_cm-1": 97, "symmetry": "A″", "area_percent_of_strongest": 2, "kinetic_energy_and_motion": "O 66%, K 28%"}, {"frequency_cm-1": 100, "symmetry": "A′", "area_percent_of_strongest": 4, "kinetic_energy_and_motion": "K 71%, O 26%"}, {"frequency_cm-1": 106, "symmetry": "A″", "area_percent_of_strongest": "<1", "kinetic_energy_and_motion": "O 55%, K 37%"}, {"frequency_cm-1": 116, "symmetry": "A′", "area_percent_of_strongest": 2, "kinetic_energy_and_motion": "O 47%, K 45%"}, {"frequency_cm-1": 119, "symmetry": "A″", "area_percent_of_strongest": 1, "kinetic_energy_and_motion": "O 60%, K 32%"}, {"frequency_cm-1": 120, "symmetry": "A′", "area_percent_of_strongest": 1, "kinetic_energy_and_motion": "O 69%, K 26%"}, {"frequency_cm-1": 121, "symmetry": "A″", "area_percent_of_strongest": "<1", "kinetic_energy_and_motion": "O 54%, K 39%"}, {"frequency_cm-1": 125, "symmetry": "A″", "area_percent_of_strongest": "<1", "kinetic_energy_and_motion": "O 81%; shifts H₂O groups"}, {"frequency_cm-1": 131, "symmetry": "A″", "area_percent_of_strongest": "<1", "kinetic_energy_and_motion": "O 55%, K 35%"}, {"frequency_cm-1": 137, "symmetry": "A′", "area_percent_of_strongest": 2, "kinetic_energy_and_motion": "O 62%, K 32%; shifts H₂O groups"}, {"frequency_cm-1": 146, "symmetry": "A′", "area_percent_of_strongest": 2, "kinetic_energy_and_motion": "O 64%, K 26%"}, {"frequency_cm-1": 152, "symmetry": "A″", "area_percent_of_strongest": 2, "kinetic_energy_and_motion": "O 78%; shifts H₂O groups"}, {"frequency_cm-1": 154, "symmetry": "A′", "area_percent_of_strongest": 1, "kinetic_energy_and_motion": "O 88%; shifts H₂O groups"}, {"frequency_cm-1": 158, "symmetry": "A′", "area_percent_of_strongest": 1, "kinetic_energy_and_motion": "O 71%, K 23%; shifts H₂O groups"}, {"frequency_cm-1": 159, "symmetry": "A″", "area_percent_of_strongest": 1, "kinetic_energy_and_motion": "O 87%; shifts H₂O groups"}, {"frequency_cm-1": 160, "symmetry": "A′", "area_percent_of_strongest": 2, "kinetic_energy_and_motion": "O 79%; shifts H₂O groups"}, {"frequency_cm-1": 164, "symmetry": "A″", "area_percent_of_strongest": "<1", "kinetic_energy_and_motion": "O 72%, K 20%"}, {"frequency_cm-1": 171, "symmetry": "A″", "area_percent_of_strongest": 2, "kinetic_energy_and_motion": "O 73%, K 21%; shifts H₂O groups"}, {"frequency_cm-1": 173, "symmetry": "A′", "area_percent_of_strongest": 2, "kinetic_energy_and_motion": "O 83%; shifts H₂O groups"}, {"frequency_cm-1": 176, "symmetry": "A′", "area_percent_of_strongest": 2, "kinetic_energy_and_motion": "O 77%, K 17%; shifts H₂O groups"}, {"frequency_cm-1": 180, "symmetry": "A′", "area_percent_of_strongest": 2, "kinetic_energy_and_motion": "O 79%; shifts H₂O groups"}, {"frequency_cm-1": 181, "symmetry": "A″", "area_percent_of_strongest": 3, "kinetic_energy_and_motion": "O 80%; shifts H₂O groups"}, {"frequency_cm-1": 185, "symmetry": "A″", "area_percent_of_strongest": 2, "kinetic_energy_and_motion": "O 80%; shifts H₂O groups"}, {"frequency_cm-1": 189, "symmetry": "A′", "area_percent_of_strongest": 4, "kinetic_energy_and_motion": "O 73%; shifts H₂O groups"}, {"frequency_cm-1": 194, "symmetry": "A″", "area_percent_of_strongest": 4, "kinetic_energy_and_motion": "O 70%, K 18%; shifts H₂O groups"}, {"frequency_cm-1": 198, "symmetry": "A″", "area_percent_of_strongest": 4, "kinetic_energy_and_motion": "O 77%, K 16%; shifts H₂O groups"}, {"frequency_cm-1": 198, "symmetry": "A′", "area_percent_of_strongest": 5, "kinetic_energy_and_motion": "O 81%; shifts H₂O groups"}, {"frequency_cm-1": 204, "symmetry": "A′", "area_percent_of_strongest": 4, "kinetic_energy_and_motion": "O 81%; shifts H₂O groups"}, {"frequency_cm-1": 211, "symmetry": "A″", "area_percent_of_strongest": "<1", "kinetic_energy_and_motion": "O 77%; shifts H₂O groups"}, {"frequency_cm-1": 218, "symmetry": "A′", "area_percent_of_strongest": "<1", "kinetic_energy_and_motion": "O 77%; shifts H₂O groups"}, {"frequency_cm-1": 221, "symmetry": "A″", "area_percent_of_strongest": "<1", "kinetic_energy_and_motion": "O 87%; shifts H₂O groups"}, {"frequency_cm-1": 223, "symmetry": "A″", "area_percent_of_strongest": "<1", "kinetic_energy_and_motion": "O 85%; shifts H₂O groups"}, {"frequency_cm-1": 229, "symmetry": "A′", "area_percent_of_strongest": 3, "kinetic_energy_and_motion": "O 86%; shifts H₂O groups"}, {"frequency_cm-1": 238, "symmetry": "A′", "area_percent_of_strongest": 5, "kinetic_energy_and_motion": "O 88%; shifts H₂O groups"}, {"frequency_cm-1": 241, "symmetry": "A′", "area_percent_of_strongest": 2, "kinetic_energy_and_motion": "O 81%; shifts H₂O groups"}, {"frequency_cm-1": 241, "symmetry": "A″", "area_percent_of_strongest": 1, "kinetic_energy_and_motion": "O 81%; shifts H₂O groups"}, {"frequency_cm-1": 250, "symmetry": "A″", "area_percent_of_strongest": 2, "kinetic_energy_and_motion": "O 84%; shifts H₂O groups"}, {"frequency_cm-1": 255, "symmetry": "A″", "area_percent_of_strongest": "<1", "kinetic_energy_and_motion": "O 81%; shifts H₂O groups"}, {"frequency_cm-1": 258, "symmetry": "A′", "area_percent_of_strongest": 2, "kinetic_energy_and_motion": "O 82%; shifts H₂O groups"}, {"frequency_cm-1": 275, "symmetry": "A″", "area_percent_of_strongest": 3, "kinetic_energy_and_motion": "O 89%; shifts H₂O groups"}, {"frequency_cm-1": 279, "symmetry": "A′", "area_percent_of_strongest": 4, "kinetic_energy_and_motion": "O 91%; shifts H₂O groups"}, {"frequency_cm-1": 293, "symmetry": "A″", "area_percent_of_strongest": 4, "kinetic_energy_and_motion": "O 87%; shifts H₂O groups"}, {"frequency_cm-1": 295, "symmetry": "A′", "area_percent_of_strongest": 2, "kinetic_energy_and_motion": "O 86%; shifts H₂O groups"}, {"frequency_cm-1": 329, "symmetry": "A′", "area_percent_of_strongest": 12, "kinetic_energy_and_motion": "O 92%; bends HAsO₄ groups"}, {"frequency_cm-1": 333, "symmetry": "A″", "area_percent_of_strongest": 12, "kinetic_energy_and_motion": "O 93%; bends HAsO₄ groups"}, {"frequency_cm-1": 340, "symmetry": "A″", "area_percent_of_strongest": 12, "kinetic_energy_and_motion": "O 87%; bends HAsO₄ groups"}, {"frequency_cm-1": 343, "symmetry": "A′", "area_percent_of_strongest": 23, "kinetic_energy_and_motion": "O 90%; bends HAsO₄ groups"}, {"frequency_cm-1": 379, "symmetry": "A′", "area_percent_of_strongest": 22, "kinetic_energy_and_motion": "O 78%, As 17%; bends HAsO₄ groups"}, {"frequency_cm-1": 382, "symmetry": "A″", "area_percent_of_strongest": 5, "kinetic_energy_and_motion": "O 80%; bends HAsO₄ groups"}, {"frequency_cm-1": 391, "symmetry": "A′", "area_percent_of_strongest": 26, "kinetic_energy_and_motion": "O 83%; bends HAsO₄ groups"}, {"frequency_cm-1": 397, "symmetry": "A′", "area_percent_of_strongest": 9, "kinetic_energy_and_motion": "O 78%, As 16%; bends HAsO₄ groups"}, {"frequency_cm-1": 397, "symmetry": "A″", "area_percent_of_strongest": 22, "kinetic_energy_and_motion": "O 79%; bends HAsO₄ groups"}, {"frequency_cm-1": 401, "symmetry": "A″", "area_percent_of_strongest": 2, "kinetic_energy_and_motion": "O 82%; bends HAsO₄ groups"}, {"frequency_cm-1": 545, "symmetry": "A′", "area_percent_of_strongest": 5, "kinetic_energy_and_motion": "H 97%; turns H₂O groups"}, {"frequency_cm-1": 546, "symmetry": "A″", "area_percent_of_strongest": 3, "kinetic_energy_and_motion": "H 95%; turns H₂O groups"}, {"frequency_cm-1": 580, "symmetry": "A′", "area_percent_of_strongest": "<1", "kinetic_energy_and_motion": "H 96%; turns H₂O groups"}, {"frequency_cm-1": 583, "symmetry": "A″", "area_percent_of_strongest": 1, "kinetic_energy_and_motion": "H 96%; turns H₂O groups"}, {"frequency_cm-1": 611, "symmetry": "A″", "area_percent_of_strongest": "<1", "kinetic_energy_and_motion": "H 96%; turns H₂O groups"}, {"frequency_cm-1": 613, "symmetry": "A′", "area_percent_of_strongest": 1, "kinetic_energy_and_motion": "H 95%; turns H₂O groups"}, {"frequency_cm-1": 634, "symmetry": "A′", "area_percent_of_strongest": 2, "kinetic_energy_and_motion": "H 96%; turns H₂O groups"}, {"frequency_cm-1": 639, "symmetry": "A′", "area_percent_of_strongest": 1, "kinetic_energy_and_motion": "H 94%; turns H₂O groups"}, {"frequency_cm-1": 639, "symmetry": "A″", "area_percent_of_strongest": "<1", "kinetic_energy_and_motion": "H 92%; turns H₂O groups"}, {"frequency_cm-1": 650, "symmetry": "A″", "area_percent_of_strongest": "<1", "kinetic_energy_and_motion": "H 96%; turns H₂O groups"}, {"frequency_cm-1": 663, "symmetry": "A′", "area_percent_of_strongest": 4, "kinetic_energy_and_motion": "H 95%; turns H₂O groups"}, {"frequency_cm-1": 666, "symmetry": "A′", "area_percent_of_strongest": 2, "kinetic_energy_and_motion": "H 91%; turns H₂O groups"}, {"frequency_cm-1": 667, "symmetry": "A″", "area_percent_of_strongest": 1, "kinetic_energy_and_motion": "H 94%; turns H₂O groups"}, {"frequency_cm-1": 672, "symmetry": "A″", "area_percent_of_strongest": 2, "kinetic_energy_and_motion": "H 88%; turns H₂O groups"}, {"frequency_cm-1": 679, "symmetry": "A′", "area_percent_of_strongest": 7, "kinetic_energy_and_motion": "H 82%, O 16%; turns H₂O groups"}, {"frequency_cm-1": 687, "symmetry": "A″", "area_percent_of_strongest": 2, "kinetic_energy_and_motion": "H 92%; turns H₂O groups"}, {"frequency_cm-1": 689, "symmetry": "A′", "area_percent_of_strongest": 3, "kinetic_energy_and_motion": "H 93%; turns H₂O groups"}, {"frequency_cm-1": 696, "symmetry": "A″", "area_percent_of_strongest": "<1", "kinetic_energy_and_motion": "H 73%, O 24%; turns H₂O groups"}, {"frequency_cm-1": 703, "symmetry": "A′", "area_percent_of_strongest": 28, "kinetic_energy_and_motion": "O 61%, H 26%; stretches As–O"}, {"frequency_cm-1": 707, "symmetry": "A″", "area_percent_of_strongest": 5, "kinetic_energy_and_motion": "O 45%, H 44%"}, {"frequency_cm-1": 731, "symmetry": "A″", "area_percent_of_strongest": "<1", "kinetic_energy_and_motion": "H 84%; turns H₂O groups"}, {"frequency_cm-1": 734, "symmetry": "A′", "area_percent_of_strongest": 6, "kinetic_energy_and_motion": "H 93%; turns H₂O groups"}, {"frequency_cm-1": 760, "symmetry": "A′", "area_percent_of_strongest": 13, "kinetic_energy_and_motion": "H 90%; turns H₂O groups"}, {"frequency_cm-1": 762, "symmetry": "A″", "area_percent_of_strongest": "<1", "kinetic_energy_and_motion": "H 91%; turns H₂O groups"}, {"frequency_cm-1": 778, "symmetry": "A″", "area_percent_of_strongest": 1, "kinetic_energy_and_motion": "H 95%; turns H₂O groups"}, {"frequency_cm-1": 786, "symmetry": "A′", "area_percent_of_strongest": 8, "kinetic_energy_and_motion": "H 93%; turns H₂O groups"}, {"frequency_cm-1": 791, "symmetry": "A′", "area_percent_of_strongest": 13, "kinetic_energy_and_motion": "H 64%, O 29%; turns H₂O groups"}, {"frequency_cm-1": 796, "symmetry": "A″", "area_percent_of_strongest": 1, "kinetic_energy_and_motion": "H 86%; turns H₂O groups"}, {"frequency_cm-1": 802, "symmetry": "A′", "area_percent_of_strongest": 54, "kinetic_energy_and_motion": "O 48%, H 45%"}, {"frequency_cm-1": 810, "symmetry": "A″", "area_percent_of_strongest": 8, "kinetic_energy_and_motion": "O 56%, H 37%; stretches As–O"}, {"frequency_cm-1": 828, "symmetry": "A′", "area_percent_of_strongest": 21, "kinetic_energy_and_motion": "O 51%, H 41%; stretches As–O"}, {"frequency_cm-1": 830, "symmetry": "A″", "area_percent_of_strongest": 1, "kinetic_energy_and_motion": "H 76%, O 23%; turns H₂O groups"}, {"frequency_cm-1": 832, "symmetry": "A′", "area_percent_of_strongest": 9, "kinetic_energy_and_motion": "H 85%; turns H₂O groups"}, {"frequency_cm-1": 836, "symmetry": "A″", "area_percent_of_strongest": 10, "kinetic_energy_and_motion": "O 58%, H 29%; stretches As–O antisymmetrically"}, {"frequency_cm-1": 844, "symmetry": "A′", "area_percent_of_strongest": 10, "kinetic_energy_and_motion": "H 45%, O 44%"}, {"frequency_cm-1": 846, "symmetry": "A″", "area_percent_of_strongest": 11, "kinetic_energy_and_motion": "H 54%, O 37%"}, {"frequency_cm-1": 858, "symmetry": "A′", "area_percent_of_strongest": 23, "kinetic_energy_and_motion": "H 67%, O 30%; turns H₂O groups"}, {"frequency_cm-1": 864, "symmetry": "A″", "area_percent_of_strongest": 4, "kinetic_energy_and_motion": "H 77%, O 21%; turns H₂O groups"}, {"frequency_cm-1": 886, "symmetry": "A′", "area_percent_of_strongest": 5, "kinetic_energy_and_motion": "H 61%, O 32%; turns H₂O groups"}, {"frequency_cm-1": 889, "symmetry": "A″", "area_percent_of_strongest": 2, "kinetic_energy_and_motion": "H 61%, O 33%; turns H₂O groups"}, {"frequency_cm-1": 922, "symmetry": "A′", "area_percent_of_strongest": 5, "kinetic_energy_and_motion": "H 90%; turns H₂O groups"}, {"frequency_cm-1": 932, "symmetry": "A″", "area_percent_of_strongest": "<1", "kinetic_energy_and_motion": "H 83%; turns H₂O groups"}, {"frequency_cm-1": 986, "symmetry": "A′", "area_percent_of_strongest": 1, "kinetic_energy_and_motion": "H 96%"}, {"frequency_cm-1": 989, "symmetry": "A″", "area_percent_of_strongest": 1, "kinetic_energy_and_motion": "H 95%"}, {"frequency_cm-1": 1016, "symmetry": "A′", "area_percent_of_strongest": "<1", "kinetic_energy_and_motion": "H 97%; turns H₂O groups"}, {"frequency_cm-1": 1019, "symmetry": "A″", "area_percent_of_strongest": "<1", "kinetic_energy_and_motion": "H 97%; turns H₂O groups"}, {"frequency_cm-1": 1272, "symmetry": "A′", "area_percent_of_strongest": 1, "kinetic_energy_and_motion": "H 94%; bends HAsO₄ groups"}, {"frequency_cm-1": 1274, "symmetry": "A″", "area_percent_of_strongest": 1, "kinetic_energy_and_motion": "H 94%; bends HAsO₄ groups"}, {"frequency_cm-1": 1628, "symmetry": "A′", "area_percent_of_strongest": "<1", "kinetic_energy_and_motion": "H 94%; bends H₂O groups"}, {"frequency_cm-1": 1629, "symmetry": "A″", "area_percent_of_strongest": "<1", "kinetic_energy_and_motion": "H 94%; bends H₂O groups"}, {"frequency_cm-1": 1639, "symmetry": "A″", "area_percent_of_strongest": "<1", "kinetic_energy_and_motion": "H 94%; bends H₂O groups"}, {"frequency_cm-1": 1642, "symmetry": "A′", "area_percent_of_strongest": "<1", "kinetic_energy_and_motion": "H 94%; bends H₂O groups"}, {"frequency_cm-1": 1656, "symmetry": "A″", "area_percent_of_strongest": "<1", "kinetic_energy_and_motion": "H 94%; bends H₂O groups"}, {"frequency_cm-1": 1658, "symmetry": "A′", "area_percent_of_strongest": "<1", "kinetic_energy_and_motion": "H 94%; bends H₂O groups"}, {"frequency_cm-1": 1662, "symmetry": "A′", "area_percent_of_strongest": "<1", "kinetic_energy_and_motion": "H 94%; bends H₂O groups"}, {"frequency_cm-1": 1663, "symmetry": "A″", "area_percent_of_strongest": "<1", "kinetic_energy_and_motion": "H 94%; bends H₂O groups"}, {"frequency_cm-1": 1704, "symmetry": "A′", "area_percent_of_strongest": 1, "kinetic_energy_and_motion": "H 94%; bends H₂O groups"}, {"frequency_cm-1": 1712, "symmetry": "A″", "area_percent_of_strongest": "<1", "kinetic_energy_and_motion": "H 94%; bends H₂O groups"}, {"frequency_cm-1": 1715, "symmetry": "A″", "area_percent_of_strongest": "<1", "kinetic_energy_and_motion": "H 94%; bends H₂O groups"}, {"frequency_cm-1": 1718, "symmetry": "A′", "area_percent_of_strongest": "<1", "kinetic_energy_and_motion": "H 94%; bends H₂O groups"}, {"frequency_cm-1": 3014, "symmetry": "A′", "area_percent_of_strongest": 100, "kinetic_energy_and_motion": "H 94%; stretches O–H"}, {"frequency_cm-1": 3016, "symmetry": "A″", "area_percent_of_strongest": 48, "kinetic_energy_and_motion": "H 94%; stretches O–H"}, {"frequency_cm-1": 3198, "symmetry": "A′", "area_percent_of_strongest": 49, "kinetic_energy_and_motion": "H 94%; stretches O–H"}, {"frequency_cm-1": 3201, "symmetry": "A″", "area_percent_of_strongest": 15, "kinetic_energy_and_motion": "H 94%; stretches O–H"}, {"frequency_cm-1": 3224, "symmetry": "A′", "area_percent_of_strongest": 79, "kinetic_energy_and_motion": "H 94%; stretches O–H"}, {"frequency_cm-1": 3248, "symmetry": "A″", "area_percent_of_strongest": 13, "kinetic_energy_and_motion": "H 95%; stretches O–H"}, {"frequency_cm-1": 3298, "symmetry": "A′", "area_percent_of_strongest": 37, "kinetic_energy_and_motion": "H 96%; stretches O–H symmetrically"}, {"frequency_cm-1": 3305, "symmetry": "A″", "area_percent_of_strongest": 14, "kinetic_energy_and_motion": "H 94%; stretches O–H"}, {"frequency_cm-1": 3314, "symmetry": "A′", "area_percent_of_strongest": 38, "kinetic_energy_and_motion": "H 92%; stretches O–H antisymmetrically"}, {"frequency_cm-1": 3320, "symmetry": "A″", "area_percent_of_strongest": 17, "kinetic_energy_and_motion": "H 93%; stretches O–H"}, {"frequency_cm-1": 3391, "symmetry": "A″", "area_percent_of_strongest": 19, "kinetic_energy_and_motion": "H 96%; stretches O–H symmetrically"}, {"frequency_cm-1": 3392, "symmetry": "A′", "area_percent_of_strongest": 32, "kinetic_energy_and_motion": "H 96%; stretches O–H symmetrically"}, {"frequency_cm-1": 3412, "symmetry": "A″", "area_percent_of_strongest": 42, "kinetic_energy_and_motion": "H 95%; stretches O–H"}, {"frequency_cm-1": 3415, "symmetry": "A′", "area_percent_of_strongest": 79, "kinetic_energy_and_motion": "H 94%; stretches O–H"}, {"frequency_cm-1": 3428, "symmetry": "A′", "area_percent_of_strongest": 40, "kinetic_energy_and_motion": "H 93%; stretches O–H"}, {"frequency_cm-1": 3433, "symmetry": "A″", "area_percent_of_strongest": 13, "kinetic_energy_and_motion": "H 93%; stretches O–H antisymmetrically"}, {"frequency_cm-1": 3455, "symmetry": "A′", "area_percent_of_strongest": 59, "kinetic_energy_and_motion": "H 94%; stretches O–H"}, {"frequency_cm-1": 3463, "symmetry": "A″", "area_percent_of_strongest": 23, "kinetic_energy_and_motion": "H 94%; stretches O–H"}, {"frequency_cm-1": 3472, "symmetry": "A′", "area_percent_of_strongest": 36, "kinetic_energy_and_motion": "H 93%; stretches O–H"}, {"frequency_cm-1": 3475, "symmetry": "A″", "area_percent_of_strongest": 19, "kinetic_energy_and_motion": "H 93%; stretches O–H antisymmetrically"}, {"frequency_cm-1": 3483, "symmetry": "A′", "area_percent_of_strongest": 18, "kinetic_energy_and_motion": "H 94%; stretches O–H"}, {"frequency_cm-1": 3489, "symmetry": "A″", "area_percent_of_strongest": 11, "kinetic_energy_and_motion": "H 94%; stretches O–H"}, {"frequency_cm-1": 3527, "symmetry": "A′", "area_percent_of_strongest": 79, "kinetic_energy_and_motion": "H 95%; stretches O–H"}, {"frequency_cm-1": 3542, "symmetry": "A″", "area_percent_of_strongest": 6, "kinetic_energy_and_motion": "H 95%; stretches O–H"}, {"frequency_cm-1": 3570, "symmetry": "A′", "area_percent_of_strongest": 14, "kinetic_energy_and_motion": "H 93%; stretches O–H"}, {"frequency_cm-1": 3572, "symmetry": "A″", "area_percent_of_strongest": 6, "kinetic_energy_and_motion": "H 93%; stretches O–H antisymmetrically"}], "optical_modes_by_where_symmetry_allows_them": {"Raman and infrared": "76A′ + 77A″"}, "mean_electronic_permittivity": 2.18}, "ground_state": {"method": "r²SCAN", "program": "dft", "energy_above_hull_meV_per_atom": 0, "magnetic_order": "none"}, "notes_on_the_results": {"notes": ["Its lines under 50 cm⁻¹ aren't counted among the strongest, in the shares or in the efficiencies. They lie close to the laser's own line, and their areas go nearly as the inverse square of an unsure frequency. As calculated, and in percent of the strongest line above 50 cm⁻¹, those areas are 1 at 42, 2 at 44, 2 at 45 and 5 at 46 cm⁻¹.", "The line at 3527 cm⁻¹ is 79% as strong as the strongest, so the calculation's error could make them change places.", "A spectrum might not resolve the strongest and the line at 3015.8 cm⁻¹. As one line, they would have an efficiency of 30.8 × 10⁻⁹ per cm and steradian, but only vibrations that symmetry makes equal count as one line here.", "In the vibration at 3014 cm⁻¹, with the largest move of an atom taken as 0.1 Å, the first-order changes of length include 0.00 to +0.11 Å for O–H (0.98 to 1.00 Å long, and changing most at 1.00).", "For the three strongest lines above 50 cm⁻¹, the sites with at least 15% of the kinetic energy are: H12 (80%) in the A′ line at 3014 cm⁻¹; H2 (62%) and H5 (18%) in the A′ line at 3527 cm⁻¹; H4 (41%), H7 (22%) and H6 (22%) in the A′ line at 3224 cm⁻¹. An element's sites are numbered in the structure's order.", "Polar modes are given at their transverse frequencies, with only the Raman area that is scattered within about 15 cm⁻¹ of those. Their longitudinal and oblique waves scatter at other frequencies, up to 3579 cm⁻¹, and are left out of the lines, the total and the shares."]}, "run_times": {"this_property": ["r²SCAN DFPT Γ-point phonons, permittivity and Born charges with their ground state (52 atoms, 18 k-points, further k-points of its own for the field's response): 6.6 min on 16 vCPUs (Intel Xeon).", "r²SCAN DFPT Raman tensors and χ⁽²⁾ with their ground state (52 atoms, 18 k-points, further k-points of its own for the field's response): 3.1 min on 16 vCPUs (Intel Xeon).", "Together these used 2.6 vCPU-hours."]}}